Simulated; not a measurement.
{"formula": "ZrTi2Ta", "space_group": "P4/mmm", "property": "magnetic ground state among collinear orders", "method": {"name": "r²SCAN", "program": "dft", "known_error": "On metals with no moment on V to Ni or in an f shell in our tests, it told rightly whether a magnet has a net moment or is an antiferromagnet in 4 of 7, gave moments to 7 of 18 that have no magnetic order, and made weak magnets' moments several times too large. Its competing phases and elements may have used any of our builds. Put on one zero, their energies agreed within 0.13 meV per atom in nine of ten, but about one magnetic run in fifty ended in another state."}, "notes": ["The moments are spins alone, and a site's is that within a sphere whose radius is about 0.4 of its atom's shortest bond.", "The values with spin–orbit coupling rest on a further run, with no atom moved and the spins started along c. All the others leave it out.", "r²SCAN can give a metal moments that are too large, or that the real one lacks, and can choose the wrong order."], "caution": "Some of these results are doubtful; see the notes after them.", "values": {"magnetic_order": "antiferromagnetic", "kind_of_order_is_decided_in_this_method": true, "net_moment_μB_per_formula_unit": 0.0, "site_moments_μB": {"Ti": [1.14, -1.14]}, "with_spin_orbit": {"sizes_of_spin_moments_μB": {"Ti": 1.13}}, "without_it_on_the_same_k_points": {"sizes_of_spin_moments_μB": {"Ti": 1.14}}, "list_of_orders": [{"order": "the ground state's order (spins opposed in all of the Ti–Ti pairs at 3.02 Å and all at 3.38 Å)", "energy_meV_per_magnetic_atom": -113}, {"order": "spins opposed in all of the Ti–Ti pairs at 3.02 Å and none at 3.38 Å (0.3 μB on Ti)", "energy_meV_per_magnetic_atom": -1.1}, {"order": "no moments", "energy_meV_per_magnetic_atom": 0}]}, "structure": {"cell": {"a": 3.375, "c": 6.761}, "sites": [["Zr", "1a", 0, 0, 0], ["Ti", "2h", 0.5, 0.5, 0.277], ["Ta", "1b", 0, 0, 0.5]], "relaxed_in": "r²SCAN", "starting_structure": "a calculated one from the Alexandria database"}, "ground_state": {"method": "r²SCAN", "program": "dft", "energy_above_hull_meV_per_atom": 57}, "notes_on_the_results": {"notes": ["By their coarse meshes of k-points, the list's energies can be several meV off.", "Spins are opposed in all of the Ti–Ti pairs at 3.02 Å and in all at 3.38 Å. The spins form alternating (112) layers, 1.9 Å apart.", "This is the lowest state found from 19 collinear starts. The list's distances and energies, per Ti, are from rougher runs with fewer k-points, on one structure close to the final one. With the two compared states relaxed and with the full k-points, this state lies 79 meV per Ti below the state without moments."]}}